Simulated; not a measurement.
{"property": "binding of a point defect to a dislocation", "host": "SiC", "host_structure": "4H", "dislocation": "basal 30° Shockley partial", "burgers_vector": "1/3⟨1-100⟩, 1.78 Å long", "line": "⟨11-20⟩", "glide_plane": "(0001)", "core": "Si core", "form": "glide set, with its core atoms paired along the line", "defect": "Ge in place of Si", "series": ["Substitutes for Si, and its vacancy, at the basal 30° Shockley partial (Si core) in 4H-SiC, by defect", "Ge in place of Si at the dislocations of 4H-SiC, by dislocation"], "definition": "The defect's energy in the perfect crystal less that at its best place found at the core, each over the same cell without it, so that a positive value means attraction. The defect is defined by the atoms added and removed, and may take any shape. The main value has the Fermi level at the middle of each method's own gap, and on each side the charge that HSE06 makes stable there, among those found. The cores' own bands keep their filling.", "cell": "A periodic cell of 896 atoms, 12.3 Å long along the line, has two straight dislocations of opposite sign, joined by a ribbon of single Shockley stacking fault. Each lies 17 Å from the nearest other, and the cell was strained to cancel its mean stress, except along the line. The two cores are chemically unlike. One dislocation takes the defect.", "method": "Plane-wave PAW DFT in our DFT code, at 0 K, with no vibrations or spin–orbit coupling. Every run has a cutoff of 330 eV (the middle of its fade, and below the program's default for many elements) and Gaussian smearing of 0.01 eV. r²SCAN relaxed the structures, at its own lattice. The values in HSE06 and a dielectric-dependent r²SCAN hybrid (15.1% exact exchange, which is 1/ε∞ in r²SCAN) are single points on those. Each supercell's energy follows our DFT code's search for lower electronic states, magnetic ones included. The reference is a perfect supercell of 896 atoms with the same length along the line. Forces are under 0.02 eV/Å, at the k-point (¼, ¼, ¼). Charged cells have Kumagai and Oba's correction, with r²SCAN's static permittivity (a mean of 10.0), and the two cells are aligned by the potential at the atoms farthest from the cores. A charge counts only where our own test finds its carriers bound to the defect, and not spread through the cell or along a core. A carrier that only a hybrid's own relaxation would trap is missed.", "search": "At the core the learned potential PET-MAD made 62 relaxations, from unlike sites and from random leaps. At each charge of the main search another learned potential relaxed 41 starts. DFT relaxed 14 structures: the lowest of those and some sites picked for their strain or bonding, and at other charges its own lowest. The perfect crystal was searched likewise, with 6 in DFT.", "known_errors": "This kind of calculation missed its small check against measurements. In Si, r²SCAN binds neutral O 44% and neutral B 90% more strongly than measured, and neutral Au 53% more weakly, though measurements average over sites. A weaker check of sites, mostly against images of nitride alloys, passed with 9 of 10: in eight cases in GaN, AlN and diamond (four from one experiment) r²SCAN puts the solute on the observed side of the core, as its size alone would, and in GaN it picks the dislocation that gathers more Al, but not the one that gathers more Mg. Binding energies in other hosts, and the charge levels, are unchecked. In 15 repeats, a cell with 1.8 times the atoms changed r²SCAN's binding by 0.025 eV (3%) on average, and by up to 0.08 eV (20%) for a charged dopant in GaAs. In 5, a longer line changed it by 0.016 eV (1%) on average. In 29 random cases, two searches from different seeds, one twice as wide and neither with exchanges of atoms, gave main values within 0.05 eV in 25. For a vacancy and an interstitial in SiC they differed by 0.6 and 0.7 eV (19 and 66%). In 6 cases the energy at some charge differed by over 0.1 eV, so the other charges and the levels are less sure. On 67 bindings in 14 semiconductors, r²SCAN in VASP differed by 0.024 eV (2%) on average, and at most by 0.18 eV (43%), for Cu in InP. That leaves out five in which VASP ended in another spin state, and those in which it gave no value. In 58 tests of r²SCAN, PBEsol and RPBE on small cells, these settings gave forces within 0.5% of those at 600 eV with the default cores.", "charge": {"at_the_core": 0, "in_the_perfect_crystal": 0}, "binding_energy_eV": {"r²SCAN": 0.16, "HSE06": 0.14, "dielectric-dependent r²SCAN hybrid": 0.16}, "agreement": "All find attraction. They span 0.02 eV, or 13% of their mean size.", "by_charge": {"+2": {"r²SCAN at the core": "3 C + 1 Si at 1.91–2.41 Å, 0.0 μB, but not stable while the clean core is neutral, so the core itself may hold these carriers", "r²SCAN in the perfect crystal": "leaves holes in a band"}, "+1": {"r²SCAN at the core": "3 C + 1 Si at 1.91–2.40 Å, 1.0 μB, but not stable while the clean core is neutral, so the core itself may hold these carriers", "r²SCAN in the perfect crystal": "not calculated"}, "0": {"r²SCAN at the core": "3 C + 1 Si at 1.92–2.39 Å, 0.0 μB", "r²SCAN in the perfect crystal": "4 C at 1.95–1.96 Å, 0.0 μB", "binding_eV": {"r²SCAN": 0.16, "HSE06": 0.14}}, "−2": {"r²SCAN at the core": "leaves electrons in a band", "r²SCAN in the perfect crystal": "leaves electrons in a band"}}, "charge_levels": {"about": "Transitions between the charges that count, in eV above the perfect crystal's valence edge, so with no shallow, hydrogen-like ones. HSE06 has only the charges that r²SCAN makes stable in or near its gap, at the core or in the crystal. The core's are given only within the window in which the clean core stays neutral, as judged by the clean array's bands and by opening a bond to trap two carriers.", "r²SCAN": {"crystal's_gap": 2.61, "in_the_perfect_crystal": "none found", "window": [0.44, 2.44], "at_the_core": "none found", "binding_eV_with_the_Fermi_level_at_the_window's_ends": [0.16, 0.16]}, "HSE06": {"crystal's_gap": 3.14, "in_the_perfect_crystal": "none found", "window": [0.72, 2.96], "at_the_core": "none found", "binding_eV_with_the_Fermi_level_at_the_window's_ends": [0.15, 0.14]}}, "by_place": {"about": "r²SCAN's binding at each unlike place that it relaxed, with the charge 0 there and in the perfect crystal. The crystal has hexagonal and cubic sites, and the reference is the lower, so a place of the other sort includes their difference.", "columns": ["x from the core's middle (Å)", "y", "the clean site's volume (% over the crystal's)", "nearest atoms", "binding (eV)"], "rows": [[0.1, 0.4, 11.1, "3 C + 1 Si at 1.92–2.39 Å", 0.16], [1.5, -2.2, 4.3, "4 C at 1.97–2.01 Å", 0.16], [0.0, 0.4, 11.6, "3 C + 1 Si at 1.92–2.39 Å", 0.15], [1.5, -2.3, 3.8, "4 C at 1.96–2.02 Å", 0.14], [-1.3, -2.2, 3.3, "4 C at 1.93–2.04 Å", 0.11], [11.6, 7.8, -0.7, "4 C at 1.95–1.96 Å", -0.01, "between the dislocations"], [0.9, 2.9, -4.7, "4 C at 1.92–1.95 Å", -0.2]]}, "structures_in_r²SCAN": {"about": "Of the main states. Atoms are given in Å from the guest, with z along the line, and at the core y normal to (0001). The crystal's nearest neighbours are 1.89 Å apart. A Löwdin charge depends on its basis, and suits only a comparison of the two places.", "clean_core": {"period_ang": 6.16, "in_6.16_ang_of_line": {"rings_of_3_4_5_or_7_atoms": {"5": 3}, "atoms_without_their_four_usual_neighbours": {"Si bonded to 3 C and 1 Si": 2}}, "shortest_and_longest_bonds_ang": {"Si–C": [1.83, 1.99], "Si–Si": [2.36, 2.36]}, "least_and_greatest_bond_angle_deg": [91, 124]}, "at_the_core": {"ang_from_the_core's_middle": 0.4, "side": "the extra half-plane's (compressed)", "clean_site's_Voronoi_volume_percent_over_the_crystal's": 11.1, "clean_site's_neighbours": {"C": 3, "Si": 1}, "electron's_potential_energy_at_the_clean_site_over_the_far_atoms'_eV": 0.47, "nearest_atoms": "3 C + 1 Si at 1.92–2.39 Å", "ang_off_its_site": 0.01, "host_atoms_that_moved_over_0.3_bonds": 0, "Lowdin_charge_e": 0.6, "moment_added_to_the_cell_muB": 0.0, "atoms": ["Ge 0.00 0.00 0.00", "C 1.71 -0.86 0.11", "C -0.02 1.89 0.37", "C -1.65 -0.82 0.66", "Si -0.04 0.01 -2.39", "Si -2.58 -0.19 -0.90", "Si 0.85 2.45 -1.20", "Si 2.53 -0.20 -1.44", "Si 2.48 -0.19 1.67", "Si -1.79 2.39 0.49", "Si 1.43 -2.71 -0.19", "C -1.69 -0.82 -2.45", "Si -1.41 -2.67 0.94", "Si 0.84 2.40 1.89", "C -0.04 1.84 -2.72", "C -2.64 1.71 -1.02", "C -0.43 -3.26 -0.52", "Si -2.54 -0.17 2.17", "C 2.57 1.70 -1.31"]}, "in_the_perfect_crystal": {"nearest_atoms": "4 C at 1.95–1.96 Å", "ang_off_its_site": 0.0, "host_atoms_that_moved_over_0.3_bonds": 0, "Lowdin_charge_e": 0.89, "moment_added_to_the_cell_muB": 0.0, "relaxation_volume_from_the_cell's_pressure_ang3": 3.0, "atoms": ["Ge 0.00 0.00 0.00", "C -0.92 -0.66 -1.59", "C -0.92 -0.66 1.59", "C 1.84 -0.66 0.00", "C 0.00 1.96 0.00", "Si 0.00 0.00 3.09", "Si 0.00 0.00 -3.09", "Si -2.68 0.00 -1.55", "Si 2.68 0.00 1.54", "Si 2.68 0.00 -1.54", "Si -2.68 0.00 1.55", "Si -0.89 2.53 1.55", "Si -0.89 2.53 -1.55", "Si 1.78 2.53 0.00", "Si -0.89 -2.53 1.55", "Si -0.89 -2.53 -1.55", "Si 1.79 -2.53 0.00"]}}, "run_times": ["r²SCAN relaxation of the host alone in the dipole's cell, with a search for lower electronic states, in our DFT code (896 atoms): 552 s on 32 vCPUs (AMD EPYC).", "a search of a defect's sites and shapes, with the learned potential PET-MAD, 2 runs (896 atoms): 241 to 244 s each on 16 vCPUs (AMD EPYC).", "r²SCAN relaxation of the defect in the dipole's cell, with a search for lower electronic states, in our DFT code, 14 runs (896 atoms): 31 to 104 s each on one H100.", "relaxations with a learned potential, and not DFT, 7 runs (896 atoms): 5 to 11 s each on one shared H100.", "r²SCAN relaxation of the host after the guest has left, in the dipole's cell, with a search for lower electronic states, in our DFT code (896 atoms): 33 s on one H100.", "HSE06 single point of the defect in the dipole's cell, with a search for lower electronic states, in our DFT code, 4 runs (896 atoms): 61 to 65 s each on one H100.", "HSE06 single point of the host alone in the dipole's cell, with a search for lower electronic states, in our DFT code (896 atoms): 57 s on one H200.", "r²SCAN relaxation of carriers that the clean core traps, in the dipole's cell, with a search for lower electronic states, in our DFT code, 2 runs (896 atoms): 548 to 551 s each on 32 vCPUs (AMD EPYC).", "HSE06 single point of carriers that the clean core traps, in the dipole's cell, with a search for lower electronic states, in our DFT code (896 atoms): 56 s on one H200.", "dielectric-dependent r²SCAN hybrid single point of the defect in the dipole's cell, with a search for lower electronic states, in our DFT code (896 atoms): 86 s on one H100.", "dielectric-dependent r²SCAN hybrid single point of the host alone in the dipole's cell, with a search for lower electronic states, in our DFT code (896 atoms): 78 s on one H200.", "r²SCAN relaxation of the host alone in the perfect supercell, with a search for lower electronic states, in our DFT code (896 atoms): 455 s on 32 vCPUs (AMD EPYC).", "r²SCAN relaxation of the defect in the perfect supercell, with a search for lower electronic states, in our DFT code, 6 runs (896 atoms): 31 to 39 s each on one H100.", "HSE06 single point of the defect in the perfect supercell, with a search for lower electronic states, in our DFT code (896 atoms): 63 s on one H100.", "HSE06 single point of the host alone in the perfect supercell, with a search for lower electronic states, in our DFT code (896 atoms): 61 s on one H200.", "dielectric-dependent r²SCAN hybrid single point of the defect in the perfect supercell, with a search for lower electronic states, in our DFT code (896 atoms): 87 s on one H100.", "dielectric-dependent r²SCAN hybrid single point of the host alone in the perfect supercell, with a search for lower electronic states, in our DFT code (896 atoms): 88 s on one H100."]}